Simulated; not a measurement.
{"formula": "TlYHgF6", "space_group": "P312", "property": "band gap", "method": {"name": "HSE06, without phonons or spin–orbit coupling, but for the values that name the coupling", "program": "dft"}, "notes": ["HSE06's band edges were sought on its k-mesh, at points where the ground state's bands lie at or near their edges, and where its own levels pointed to a narrower gap. So a place that symmetry doesn't fix is usually taken from those bands, and is only rough.", "The change that spin–orbit coupling makes to the gap is from HSE06 made self-consistent with it.", "In our tests on five halides of Tl or Pb, HSE06's gap with the coupling was 0.4 to 1.0 eV narrower than the measured one.", "Coordinates of k are in the reciprocal axes of the conventional cell."], "values": {"band_gap_eV": 4.28, "gap_type": "indirect", "valence_top_at": "near k = (0.65, −0.31, 0.23)", "conduction_bottom_at": "A", "least_direct_gap_eV": 4.42, "least_direct_gap_at": "A", "band_gap_with_spin_orbit_eV": 4.25, "least_direct_gap_with_spin_orbit_eV": 4.4}, "structure": {"cell": {"a": 6.15, "c": 5.44}, "sites": [["Tl", "1a", 0, 0, 0], ["Y", "1d", "1/3", "2/3", 0.5], ["Hg", "1f", "2/3", "1/3", 0.5], ["F", "6l", 0.0161, 0.3835, 0.712]], "relaxed_in": "r²SCAN", "starting_structure": "a calculated one from the Alexandria database"}, "ground_state": {"method": "r²SCAN", "program": "dft", "energy_above_hull_meV_per_atom": 124, "band_gap_eV": 3.36, "band_gap_with_spin_orbit_eV": 3.31, "magnetic_order": "none"}, "notes_on_the_results": {"on_the_method": {"known_error": "In our tests on ten ionic halides to which it gave 4 to 6 eV, HSE06 was 1.1 to 2.6 eV narrower than the measured band gap."}}, "run_times": {"this_property": ["HSE06 single point with band energies, 2 runs (9 atoms): 17 s (3×3×3 k-mesh, bands at 2 k-points) and 27 s (36 k-points, bands at 4 k-points) on 16 vCPUs (Intel Xeon).", "HSE06+SOC single point with band energies (9 atoms, 3×3×3 k-mesh, bands at 2 k-points): 2.8 min on 16 vCPUs (Intel Xeon).", "Together these used 57 vCPU-minutes."]}}